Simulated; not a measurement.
{"formula": "Ge5Si11", "space_group": "P1", "property": "surface energy and band edges", "of": {"face": "(0 1 0)", "terminations": ["Ge, with Si at 0.60 Å and Si at 0.71 Å beneath it as cut", "Ge, with Si at 0.58 Å and Ge at 0.76 Å beneath it as cut"]}, "method": {"name": "r²SCAN on a slab, with HSE06 for the band edges that are marked so", "program": "dft", "known_error": "In our tests on ten faces, ionisation energies were on average 0.4 eV off in HSE06 and 0.8 in r²SCAN, and up to 1.1 and 1.7 too low (MgO), and seven faces' affinities 0.3 and 0.4 eV off on average, and up to 0.9 and 1.2; the surface energy is untested."}, "notes": ["The band edges given are the crystal's own.", "The surface stress is rough: in our test on one face of a metal, it went from 0.8 to 1.9 N/m with the mesh and the thickness.", "The cut isn't flat, but goes round some atoms.", "The slab's two sides differ, so its energy and stress are their means, and any pair of numbers is in the order of the terminations.", "The slab is bare and stoichiometric. A learned potential (PET-OMat) chose its cut and starting positions, from which r²SCAN relaxed it, with its middle held. A reconstruction may have been missed."], "caution": "Some of these results are doubtful; see the notes after them.", "structure": {"cell": {"a": 6.746, "b": 10.303, "c": 10.304, "alpha": 81.78, "beta": 83.73, "gamma": 70.9}, "sites": [["Ge", "1a", 0, 0, 0], ["Ge", "1a", 0.0012, 0.2508, 0.2502], ["Ge", "1a", 0.0026, 0.8747, 0.3741], ["Ge", "1a", 0.3693, 0.6746, 0.7389], ["Ge", "1a", 0.3714, 0.4253, 0.4812], ["Ge", "1a", 0.3719, 0.0438, 0.6136], ["Ge", "1a", 0.4946, 0.4347, 0.6924], ["Ge", "1a", 0.5025, 0.1852, 0.4356], ["Ge", "1a", 0.8723, 0.7317, 0.5513], ["Ge", "1a", 0.8784, 0.3564, 0.674], ["Si", "1a", 0.0007, 0.6251, 0.1264], ["Si", "1a", 0.0001, 0.375, 0.8794], ["Si", "1a", 0.3711, 0.2931, 0.8656], ["Si", "1a", 0.3738, 0.547, 0.1103], ["Si", "1a", 0.3793, 0.17, 0.2312], ["Si", "1a", 0.3799, 0.7965, 0.3584], ["Si", "1a", 0.379, 0.9192, 0.9876], ["Si", "1a", 0.4967, 0.8105, 0.562], ["Si", "1a", 0.4994, 0.3132, 0.0637], ["Si", "1a", 0.4984, 0.0608, 0.8182], ["Si", "1a", 0.5018, 0.9369, 0.188], ["Si", "1a", 0.502, 0.5654, 0.3093], ["Si", "1a", 0.5016, 0.6868, 0.9424], ["Si", "1a", 0.8707, 0.2367, 0.0467], ["Si", "1a", 0.8692, 0.9836, 0.7971], ["Si", "1a", 0.8729, 0.8577, 0.1716], ["Si", "1a", 0.8732, 0.4874, 0.2966], ["Si", "1a", 0.874, 0.608, 0.9261], ["Si", "1a", 0.878, 0.1089, 0.4239], ["Si", "1a", 0.9922, 0.7503, 0.7564], ["Si", "1a", 0.9958, 0.4991, 0.4983], ["Si", "1a", 0.9956, 0.1209, 0.6269]], "relaxed_in": "r²SCAN", "starting_structure": "a calculated one from the Open Quantum Materials Database", "slab": {"atoms": 96, "thickness_A": 29.0, "surface_cell": {"a": 6.75, "b": 10.3, "gamma": 96.3}}}, "values": {"mean_surface_energy_J_per_m2": 1.49, "ionisation_energy_eV": [5.0, 4.98], "electron_affinity_eV": [4.25, 4.24], "ionisation_energy_hse06_eV": [5.15, 5.14], "electron_affinity_hse06_eV": [4.08, 4.06], "work_function_eV": [4.84, 4.83], "mean_tensile_surface_stress_averaged_over_directions_N_per_m": 1.6, "outer_atoms_move_out_from_slab_middle_A": [{"Ge": -0.25}, {"Ge": -0.25}]}, "ground_state": {"method": "r²SCAN", "program": "dft", "energy_above_hull_meV_per_atom": 7, "magnetic_order": "none"}, "notes_on_the_results": {"notes": ["The slab has no gap, because its faces have states of their own or charge passes between them. Moments or a larger reconstruction could open a gap and lower the energy.", "Broken Ge–Si, Ge–Ge and Si–Si bonds may be left dangling, and a face that rebonds can have a far lower energy and other band edges.", "HSE06 was run on a mesh that is coarse for a slab with no gap, so its band edges are less sure.", "The cut breaks 4.3 Ge–Ge (2.44 Å), 2.9 Ge–Si (2.40 Å) and 2.9 Si–Si (2.37 to 2.38 Å) bonds per nm², for the two new faces together.", "Another cut of this face gives 1.52 J/m², as the mean of its two sides.", "The remaining notes are on the crystal's structure and ground state.", "At its size, the gap in r²SCAN is typically 20 to 40% too narrow, by our tests, and can be under half the real one."]}, "run_times": {"this_property": ["The learned potential PET-OMat, first guess at the structure, which DFT may not use (32 atoms): 9 s on 4 vCPUs (Intel Xeon).", "The learned potential PET-OMat, screening and relaxations of candidate slabs, 5 runs: from 1.9 min (at most 128 atoms, 1 face) to 11 min (at most 128 atoms, 15 faces) on 16 vCPUs (AMD EPYC), summing to 24 min.", "r²SCAN single point, 30 runs: from 21 s (64 atoms, 6 k-points, cell with vacuum) to 19 min (192 atoms, 30 k-points, cell with vacuum) on 16 vCPUs, summing to 2.2 h.", "r²SCAN single point, 3 runs: from 5 s (64 atoms, 36 k-points) to 7 s (64 atoms, 54 k-points, cell with vacuum) on one H100 GPU, summing to 18 s.", "r²SCAN relaxation in a fixed cell, 13 runs (cell with vacuum): from 80 s (64 atoms, 12 k-points, 7 steps) to 12 min (192 atoms, 12 k-points, 6 steps) on 16 vCPUs, summing to 63 min.", "r²SCAN relaxation in a fixed cell (128 atoms, 6 k-points, cell with vacuum, 7 steps): 9 s on one H100 GPU.", "HSE06 single point with band energies (32 atoms, 16 k-points, bands at 7 k-points): 60 s on 32 vCPUs (AMD EPYC).", "r²SCAN single point with band energies, 3 runs: from 12 s (32 atoms, 32 k-points, bands at 1 k-point) to 12 min (192 atoms, 9 k-points, bands at 14 k-points, cell with vacuum) on 16 vCPUs (AMD EPYC), summing to 12 min.", "HSE06 single point, 2 runs (128 atoms, cell with vacuum): 72 min (4 k-points) and 2.3 h (3 k-points) on 32 vCPUs.", "HSE06 single point, 3 runs (64 atoms, 6 k-points, cell with vacuum): 35 to 39 min each on 16 vCPUs (AMD EPYC), summing to 1.8 h.", "Together these used 203 vCPU-hours and 27 s of an H100.", "These runs were for 5 cuts of its faces together."]}}